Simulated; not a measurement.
{"formula": "TiRu3O8", "space_group": "Immm", "property": "vacancy", "of": {"defect": "Ru vacancy", "site": ["Ru", "4f", 0.2579, 0.5, 0], "charge": 0}, "method": {"name": "r²SCAN supercell, relaxed in a fixed cell", "program": "dft", "known_error": "In 25 pure metals the vacancy's energy was 0.3 eV from the measured one on average and up to 1.1 eV off; no alloy or metallic compound was checked, and of magnetic compounds only two oxides, whose O vacancies were 0.3 and 0.9 eV too high."}, "notes": ["Those differ slightly, which adds to the error of any difference between the runs, and can by itself fail a check.", "It is in an antiferromagnetic supercell of 96 atoms that repeats every 11.0 Å.", "In the compound the chemical potential of Ru is at most its element's, and wherever it is lower, the vacancy costs less by as much.", "An element's sites are numbered in the order in which the structure lists them.", "The remaining notes are on the crystal's structure and ground state.", "Without a U, r²SCAN can turn an insulating oxide or halide with moments into a metal.", "r²SCAN can give a metal moments that are too large, or that the real one lacks, and can choose the wrong order."], "caution": "The crystal's structure or ground state is in some doubt; see the notes after the results.", "values": {"formation_energy_with_its_atom_put_in_its_element_eV": 3.57, "the_same_with_no_atom_moved_eV": 6.19, "element_as": "hcp Ru (space group P6_3/mmc)", "change_of_net_moment_muB": 0.3}, "structure": {"cell": {"a": 5.901, "b": 6.562, "c": 6.548}, "sites": [["Ti", "2a", 0, 0, 0], ["Ru", "2b", 0, 0.5, 0.5], ["Ru", "4f", 0.2579, 0.5, 0], ["O", "4g", 0, 0.3082, 0], ["O", "4h", 0, 0.2101, 0.5], ["O", "8m", 0.2402, 0, 0.2002]], "relaxed_in": "r²SCAN", "starting_structure": "an ordered model of a disordered alloy, made by putting other elements into a structure from the Materials Project or the Crystallography Open Database and relaxing it with the learned potential PET-OMat"}, "ground_state": {"method": "r²SCAN", "program": "dft", "energy_above_hull_meV_per_atom": 43, "magnetic_order": "antiferromagnetic", "kind_of_order_is_decided_in_this_method": false}, "notes_on_the_results": {"notes": ["Of the sites that DFT relaxed, the cheapest is Ru2.", "Relaxing moves the nearest atoms: 6 O by 0.15 Å outwards on average.", "A learned potential (PET-OMat) gave DFT its first guesses. It finds the crystal itself ready to distort, which may be its own error, so it didn't look for other minima, and one may be lower. Also relaxed: Ru1, 0.93 eV higher (its largest move is Ti's 0.19 Å). That comparison is only on the relaxation's coarser k-points.", "The remaining notes are on the crystal's structure and ground state.", "The magnetic order is undecided, since the lowest states are too close to rank with confidence.", "The ground state leaves out spin–orbit coupling, which is strong on Ru, and can change or remove the moments, and with them the order and any gap."]}, "run_times": {"this_property": ["The learned potential PET-OMat, relaxations of a supercell with a vacancy (95 atoms, 2 defect positions): 83 s on 16 vCPUs (Intel Xeon).", "r²SCAN relaxation in a fixed cell, 3 runs (16 k-points, spin-polarised): from 1.9 min (95 atoms, 6 steps) to 3.3 min (95 atoms, 8 steps) on 16 vCPUs (AMD EPYC), summing to 7.5 min.", "r²SCAN single point, 3 runs (spin-polarised): from 34 s (24 atoms, 768 k-points) to 93 s (95 atoms, 16 k-points) on 16 vCPUs (AMD EPYC), summing to 3.5 min.", "r²SCAN single point (24 atoms, 64 k-points, spin-polarised): 20 s on 4 vCPUs (AMD EPYC).", "r²SCAN single point (95 atoms, 192 k-points, spin-polarised): 87 min on 16 vCPUs (AMD EPYC).", "Together these used 26 vCPU-hours.", "Its runs, timed or not, include those on the perfect crystal, but not any shared ones behind its element's energy."]}}